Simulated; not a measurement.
{"formula": "PdCrO4", "space_group": "I4_1md", "property": "magnetic moments under pressure", "method": {"name": "r²SCAN, from cells of slightly less and more volume with the shape and atoms relaxed, at 0 K", "program": "dft", "known_error": "In our tests of r²SCAN on three strongly magnetic metals, the net moment's fall with pressure was within 12% of the measured one in two of them, but three times too small in YFe₂, and in 29 crystals whose d ln m/d ln V was 1 or more, another meta-GGA found no magnetic order in half, and typically differed by a factor of two in the rest."}, "notes": ["The remaining notes are on the crystal's structure and ground state.", "Without a U, r²SCAN can turn an insulating oxide or halide with moments into a metal.", "r²SCAN can give a metal moments that are too large, or that the real one lacks, and can choose the wrong order."], "caution": "Some of these results are doubtful; see the notes after them.", "values": {"log_moment_slope_with_log_volume": 0.77, "hydrostatic_bulk_modulus_GPa": 243}, "structure": {"cell": {"a": 6.316, "c": 6.012}, "sites": [["Pd", "4a", 0, 0, 0], ["Cr", "4a", 0, 0, 0.4937], ["O", "8b", 0, 0.3005, 0.5061], ["O", "8b", 0, 0.3096, 0.9893]], "relaxed_in": "r²SCAN", "starting_structure": "a calculated one from the Alexandria database"}, "ground_state": {"method": "r²SCAN", "program": "dft", "energy_above_hull_meV_per_atom": 33, "magnetic_order": "ferromagnetic"}, "notes_on_the_results": {"notes": ["With 2% less and more volume (steps of 0.02 in ln V), and the shape and atoms relaxed, in the same magnetic order, the pressure changes by +5.10 and −4.61 GPa, which is a bulk modulus of 243 GPa. Each 1% of volume changes a by 0.39% and c by 0.22%.", "The integral of the spin density's size, which is 0.42 μB per atom, changes by −1.48% when squeezed and by +1.60% when stretched, so d ln m/d ln V is 0.77. The net moment doesn't change.", "In this method a strain lowers the structure's energy, so it is mechanically unstable, and these results are for it with its symmetry kept.", "The remaining notes are on the crystal's structure and ground state.", "Another structure of this formula, one built by analogy with a form of NiCrO₄, in space group Cmcm, lies 11 meV per atom below the crystal."]}, "run_times": {"this_property": ["r²SCAN relaxation in a fixed cell, 5 runs (12 atoms, 9×9×9 k-mesh, spin-polarised): from 22 s (3 steps) to 29 s (4 steps) on 16 vCPUs (AMD EPYC), summing to 2.0 min."]}}